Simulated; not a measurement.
{"formula": "C6H4BrHgNO2", "space_group": "C2/c", "property": "band gap", "method": {"name": "HSE06, without phonons or spin–orbit coupling, but for the values that name the coupling", "program": "dft", "known_error": "In our tests on crystals other than halides to which it gave 4 to 6 eV, HSE06 missed 14 measured band gaps by 0.4 eV on average, nearly always too narrow, and 28 edges of absorption by as much, either way."}, "notes": ["The change that spin–orbit coupling makes to the gap is from HSE06 made self-consistent with it.", "Coordinates of k are in the reciprocal axes of the conventional cell."], "values": {"band_gap_eV": 4.07, "gap_type": "indirect, but nearly direct", "valence_top_at": "zone-boundary point k = (0, 0, 0.5)", "conduction_bottom_at": "Γ", "least_direct_gap_eV": 4.08, "least_direct_gap_at": "Γ", "band_gap_with_spin_orbit_eV": 4.03, "gap_type_with_spin_orbit": "direct, or nearly so", "least_direct_gap_with_spin_orbit_eV": 4.03}, "structure": {"cell": {"a": 14.211, "b": 7.088, "c": 14.969, "beta": 103.6}, "sites": [["N", "8f", 0.0866, 0.2293, 0.0769], ["H", "8f", 0.029, 0.1802, 0.6442], ["H", "8f", 0.0339, 0.3432, 0.183], ["H", "8f", 0.1307, 0.123, 0.9653], ["H", "8f", 0.1631, 0.3252, 0.5822], ["Hg", "8f", 0.2356, 0.177, 0.1681], ["C", "8f", 0.0185, 0.2166, 0.5722], ["C", "8f", 0.0164, 0.3057, 0.1106], ["C", "8f", 0.0704, 0.1852, 0.9875], ["C", "8f", 0.0747, 0.342, 0.4453], ["C", "8f", 0.0924, 0.2958, 0.5382], ["C", "8f", 0.1487, 0.4449, 0.4076], ["O", "8f", 0.1289, 0.4807, 0.322], ["O", "8f", 0.2244, 0.4992, 0.4628], ["Br", "8f", 0.1635, 0.0066, 0.7969]], "relaxed_in": "r²SCAN+rVV10", "starting_structure": "a measured one from the Crystallography Open Database"}, "ground_state": {"method": "r²SCAN+rVV10", "program": "dft", "energy_above_hull_meV_per_atom": 246, "band_gap_eV": 2.98, "band_gap_with_spin_orbit_eV": 2.96, "magnetic_order": "none"}, "notes_on_the_results": {"notes": ["At their nearest, the two edges' k-points lie 0.22 Å⁻¹ apart."]}, "run_times": {"this_property": ["HSE06 single point with band energies (60 atoms, 15 k-points, bands at 5 k-points): 39 s on 32 vCPUs (AMD EPYC).", "HSE06 single point with band energies (60 atoms, 9 k-points, bands at 2 k-points): 37 s on 16 vCPUs (AMD EPYC).", "HSE06+SOC single point with band energies (60 atoms, 9 k-points, bands at 2 k-points): 2.9 min on 32 vCPUs (AMD EPYC).", "Together these used 2.1 vCPU-hours."]}}